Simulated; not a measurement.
{"formula": "Pd3InSn2", "space_group": "Cmcm", "property": "electric field gradients and quadrupole couplings", "method": {"name": "r²SCAN", "program": "our DFT code", "known_error": "In our tests on 74 crystals, 83 quadrupole couplings of various elements lay typically 10% from the measured ones, and within 25% four times in five, though small ones can be far off."}, "notes": ["The gradients are for atoms at rest. Vzz is the tensor's principal value of largest size. A coupling is the size of eQVzz/h, for the isotope's tabulated quadrupole moment Q (Stone, IAEA, INDC(NDS)-0833, 2021). A site's number counts its element's sites in the structure's order.", "Spin–orbit coupling is left out, which can move the gradients at and beside In and Sn. In our tests it moved some heavy elements' by next to nothing, and Bi's in Bi₂Se₃ by over half."], "caution": "Some of these results are doubtful; see the notes after them.", "values": {"sites": {"Pd1": {"Vzz_1e21_V_per_m2": -8.67, "asymmetry": 0.31, "isotope": "105Pd", "quadrupole_coupling_size_MHz": 138, "highest_NQR_line_MHz": 40.7}, "Pd2": {"Vzz_1e21_V_per_m2": -8.75, "asymmetry": 0.14, "isotope": "105Pd", "quadrupole_coupling_size_MHz": 140, "highest_NQR_line_MHz": 41.7}, "In": {"Vzz_1e21_V_per_m2": 7.07, "asymmetry": 0.52, "Vzz_axis": "along c", "isotope": "115In", "quadrupole_coupling_size_MHz": 132, "highest_NQR_line_MHz": 21.5}, "Sn": {"Vzz_1e21_V_per_m2": 7.38, "asymmetry": 0.43}}}, "structure": {"cell": {"a": 12.248, "b": 7.084, "c": 5.571}, "sites": [["Pd", "4a", 0, 0, 0], ["Pd", "8e", 0.3298, 0, 0], ["In", "4c", 0, 0.3379, 0.25], ["Sn", "8g", 0.1647, 0.8307, 0.25]], "relaxed_in": "r²SCAN", "starting_structure": "a calculated one from the Alexandria database"}, "ground_state": {"method": "r²SCAN", "program": "our DFT code", "energy_above_hull_meV_per_atom": 31, "magnetic_order": "none"}, "notes_on_the_results": {"notes": ["By Löwdin's projections, In's p orbital along the axis of Vzz holds 0.57 electrons, and the two across it 0.65 each on average. These counts move charge from anions to cations, so they compare only between sites with like neighbours, and to about 0.03 electron. In our tests an imbalance of under 0.2 electron followed the gradient poorly.", "The gradient at Pd1 and Pd2 is what is left of large parts that cancel. In our repeats of gradients over 0.3 × 10²¹ V/m² that passed our other checks, our DFT code's and VASP's sizes differed by over a quarter at 3 of 36 sites of Pd and 12 of 55 of Pt.", "At Pd1, Pd2 and Sn, a coarser mesh of k-points may change the gradient by up to a quarter, or by 0.04 × 10²¹ V/m² where it is small."]}, "run_times": {"this_property": ["Our DFT code, r²SCAN single point with electric field gradients (12 atoms, 864 k-points): 18 s on 16 vCPUs (AMD EPYC).", "Our DFT code, r²SCAN single point with electric field gradients (12 atoms, 360 k-points): 33 s on 4 vCPUs (AMD EPYC).", "Our DFT code, r²SCAN single point (12 atoms, 360 k-points): 47 s on 4 vCPUs (AMD EPYC).", "Together these used 10 vCPU-minutes."]}}